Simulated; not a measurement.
{"formula": "CdTiO3", "space_group": "Pnma", "property": "elastic stiffness", "method": {"name": "r²SCAN, from the stresses under strains of about 1% with the atoms relaxed, at 0 K", "program": "dft", "known_error": "In our tests of r²SCAN on semiconductors and insulators without moments, the bulk modulus was typically 6% from the measured one (167 crystals), and the shear modulus 4%, mostly too high (57)."}, "notes": ["The constants are the independent ones, in Voigt's notation, with x along a and y in the plane of a and b.", "The first three moduli are a polycrystal's, as Hill's means of Reuss's and Voigt's bounds, and they give the sound speeds and the Debye temperature. The hydrostatic bulk modulus is a single crystal's, in the limit of zero pressure. The minimum conductivity is Cahill's estimate of what vibrations alone would carry in the same solid fully disordered, at high temperature, and isn't the crystal's.", "An elastically stable crystal can still have unstable vibrations.", "The remaining notes are on the crystal's structure and ground state.", "A real form can lie above another if it is made at high pressure or temperature. DFT can also misrank two forms, as r²SCAN puts rutile above anatase, and hcp Co above bcc.", "The gap in r²SCAN is typically 20 to 30% too narrow, by our tests."], "caution": "The crystal's structure or ground state is in some doubt; see the notes after the results.", "values": {"bulk_modulus_GPa": 211, "shear_modulus_GPa": 98.4, "young_modulus_GPa": 255, "poisson_ratio": 0.3, "elastically_stable": true, "elastic_constants_GPa": {"C11": 333, "C12": 142, "C13": 160, "C22": 354, "C23": 131, "C33": 346, "C44": 92.5, "C55": 104, "C66": 97.0}, "density_g_per_cm3": 6.3, "hydrostatic_bulk_modulus_GPa": 211, "bulk_modulus_bounds_GPa": [211, 211], "shear_modulus_bounds_GPa": [98.1, 98.7], "universal_anisotropy_index": 0.03, "bulk_over_shear_modulus": 2.15, "young_moduli_along_x_y_z_GPa": [238, 279, 255], "linear_compressibilities_along_x_y_z_per_TPa": [1.57, 1.62, 1.55], "longitudinal_sound_speed_km_per_s": 7.37, "transverse_sound_speed_km_per_s": 3.95, "mean_sound_speed_km_per_s": 4.41, "debye_temperature_K": 591, "minimum_lattice_thermal_conductivity_W_per_m_K": 1.7}, "measured": ["Measured: bulk modulus 212 GPa (perovskite, adiabatic aggregate value).", "Measured: bulk modulus 212 GPa (perovskite, isotropic aggregate).", "Measured: density 6.5 g/cm³ (orthorhombic, 298 K).", "Measured: longitudinal speed of sound 7.22 km/s (perovskite structure, polycrystal, bulk density 6.331 g/cm3).", "Measured: longitudinal speed of sound 7.36 km/s (perovskite structure, polycrystal, bulk density 6.11 g/cm3).", "Measured: shear modulus 98 GPa (perovskite, isotropic aggregate).", "Measured: transverse speed of sound 3.93 km/s (perovskite structure, polycrystal, bulk density 6.331 g/cm3).", "Measured: transverse speed of sound 3.99 km/s (perovskite, isotropic aggregate value).", "Measured: transverse speed of sound 3.94 km/s (perovskite structure, polycrystal, bulk density 6.11 g/cm3)."], "structure": {"cell": {"a": 5.426, "b": 7.623, "c": 5.307}, "sites": [["Cd", "4c", 0.0405, 0.25, 0.4908], ["Ti", "4a", 0, 0, 0], ["O", "4c", 0.4713, 0.25, 0.5912], ["O", "8d", 0.2035, 0.5477, 0.7009]], "relaxed_in": "r²SCAN", "starting_structure": "a calculated one from the Materials Project"}, "ground_state": {"method": "r²SCAN", "program": "dft", "energy_above_hull_meV_per_atom": 27, "magnetic_order": "none"}, "notes_on_the_results": {"notes": ["The remaining notes are on the crystal's structure and ground state.", "The crystal lies 27 meV per atom above another structure of this formula, one from the Materials Project in space group R-3."]}, "run_times": {"this_property": ["r²SCAN relaxation in a fixed cell for the elastic constants, 7 runs (20 atoms, 90 k-points): from 8 s (1 step) to 37 s (4 steps) on 16 vCPUs (Intel Xeon), summing to 2.3 min."]}}